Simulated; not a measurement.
{"material": "amorphous SiO₂/largely crystalline HfO₂ with an oxide layer of 75% Zr and 25% Dy", "family": "dipole layers between amorphous silica and largely crystalline hafnia", "design": {"dopant": "Dy", "codopant": "Zr", "share": 75}, "added_cations_1e14_per_cm2": {"Dy": 1.81, "Zr": 5.44}, "method": "Learned potentials made this structure. NEP89 quenched the two films, and PET-MAD relaxed them, and then, with every mass set to 25 u, melted the middle of the stack at 5000 K, held it at 3200 K for 4.5 ps, cooled it to 1400 K in 9 ps and then to 100 K, and relaxed it. r²SCAN in our DFT code at 500 eV (PAW, Γ point, dipole correction) then relaxed it for up to 12 steps, towards 0.12 eV/Å. Atoms tagged 0 stayed where the potentials put them, and those tagged 2 moved as one body. The undoped stacks' and crystalline oxides' values were calculated beforehand in our DFT code, with the same PAW files. A threshold shift is the vacuum step of a blank, which is the same stack with a layer of HfO₂, less this stack's. The learned potential is poor for open 4f shells, so it melted Y in place of Dy, and only the DFT relaxation tells the two apart. There Dy is trivalent, with its 4f electrons held in the core, so their levels are left out of the gap.", "check_against_measurements": "This method missed its check: for six elements, differences between mean shifts were 0.32 V off, where 0.25 was allowed and predicting no change gives 0.44. That supports a large change's direction, and not its size. The other quantities are unchecked. Measured with Dy alone, in other stacks: about −0.25 V from a 1 nm cap, of which an unknown share reached the interface (Van Elshocht et al., Journal of Vacuum Science and Technology B 27, 209, 2009). No measured shift was compared for Zr.", "limits": "There is no silicon channel, gate metal or fixed charge, and the layer was put at the interface by hand. The potentials have no explicit long-range electrostatics. PET-MAD's energies favour large dipoles more than r²SCAN's do, so it probably exaggerates differences between layers. The slab's free faces can set its gap. The melt's height is fixed by an assumed volume for each oxide, which the added thickness mostly repeats.", "note": "This is one small glass. Its step scatters from glass to glass by 0.6 to 1.2 V, depending on the layer, so only the mean of many is a prediction. A state's shares are as our DFT code divides it among the atoms, and another division would give other shares.", "caution": "Some of these results are doubtful; see the notes after them.", "zero_of_the_shifts": "The blank only adds HfO₂ to HfO₂, which should shift nothing, yet its vacuum step lies 0.26 ± 0.05 V from that of the stack with no layer, for an unknown cause. So the zero of these shifts is unsure by about that much, and those from the blank were mostly more negative than the measured ones. This layer's mean shift is negative from the blank and positive from the stack with no layer, so the calculation doesn't show which way it moves a threshold.", "threshold_shift_of_all_cells_V": {"mean": -0.199, "standard_error": 0.063, "cells": 128, "mean_from_the_stack_with_no_layer": 0.065}, "r2SCAN": {"vacuum_step_hafnia_less_silica_eV": -1.763, "slab_gap_eV": 4.027, "highest_filled_state_shares": {"O": 0.95, "Si": 0.03, "Hf": 0.0, "Zr": 0.0, "Dy": 0.02}, "lowest_empty_state_shares": {"O": 0.4, "Si": 0.0, "Hf": 0.55, "Zr": 0.05, "Dy": 0.0}, "threshold_shift_V": 1.029, "largest_force_left_eV_per_angstrom": 0.102, "dopants": {"Dy": {"effective_coordination_number": 4.65, "oxygen_bond_angstrom": 2.229, "share_of_its_oxygens_on_Si": 0.62, "share_of_its_oxygens_on_Hf": 0.38}, "Zr": {"effective_coordination_number": 4.61, "oxygen_bond_angstrom": 2.028, "share_of_its_oxygens_on_Si": 0.38, "share_of_its_oxygens_on_Hf": 0.58}}, "Si_O_Si_bridges": 39, "oxygens_on_one_Si": 18, "O_O_bonds": 0}, "structure_from_the_learned_potentials": {"cell_angstrom": [10.5, 10.5, 29.0], "elements": "O O Si O O O O O O O Si O O O Si Si O O Si Si O O Si Si O O Si O Si Si O Si Si Si Si Si O Si Si O Si O Si O O O O O Si O O O O O O Si O O O O O O O Si O O Si O O O O O O Hf Hf Hf O O O Hf O O O O O Hf O O O Hf Hf Hf O O O Hf O O O O O Hf O O O O O O O Hf O O O O Hf O Hf O O Hf Hf O O O Hf O O O O O Hf O Hf Hf Hf Hf O Hf O O O Hf O Hf Zr Zr O O O Zr Zr O O O O O Zr O Dy Dy O O O Zr O O O", "tags": "10100010110100101111011010000011100011111111101011110000100000100001011122112221211122111112122221211212212122121111121221112222222111121112222111111111111111111111111", "positions_angstrom": [[8.537, 9.194, 9.79], [10.096, 2.97, 5.934], [1.532, 9.726, 11.05], [10.276, 7.886, 8.057], [8.275, 9.634, 7.414], [0.673, 5.413, 7.176], [8.01, 4.266, 10.311], [6.567, 9.819, 5.269], [1.161, 6.254, 9.595], [0.544, 0.124, 12.013], [7.968, 6.648, 6.283], [9.737, 0.687, 14.12], [10.433, 0.871, 7.479], [6.603, 4.826, 8.275], [8.526, 5.455, 14.998], [10.237, 1.318, 5.924], [2.234, 5.198, 14.561], [9.669, 8.573, 13.08], [8.708, 9.253, 16.498], [2.269, 5.567, 10.521], [8.426, 7.992, 5.427], [3.867, 2.148, 11.011], [4.782, 3.279, 11.749], [3.906, 7.888, 7.833], [3.65, 6.344, 10.709], [9.047, 0.356, 5.3], [1.273, 0.52, 8.31], [5.052, 3.951, 6.454], [8.095, 9.594, 5.801], [8.754, 8.41, 8.366], [5.47, 4.091, 10.572], [4.9, 7.347, 10.524], [3.157, 2.624, 9.594], [2.573, 0.771, 5.77], [4.541, 2.48, 6.904], [5.128, 10.182, 5.934], [3.039, 10.198, 11.238], [9.699, 10.163, 12.842], [7.962, 0.174, 10.356], [6.358, 0.169, 10.426], [6.63, 4.956, 9.872], [5.162, 8.294, 11.774], [2.401, 4.388, 13.163], [2.629, 4.121, 9.901], [1.641, 5.482, 12.083], [2.347, 10.496, 7.206], [10.058, 8.927, 15.714], [4.578, 6.407, 7.684], [9.079, 3.106, 9.795], [10.142, 3.068, 10.97], [6.274, 6.495, 10.267], [8.448, 1.569, 9.629], [7.896, 7.128, 7.852], [5.435, 1.147, 6.616], [3.135, 2.264, 6.108], [9.962, 4.317, 6.896], [8.478, 0.229, 11.921], [4.354, 2.448, 8.511], [2.32, 7.533, 7.594], [6.473, 6.124, 5.926], [8.878, 5.3, 6.173], [1.109, 0.936, 5.089], [4.377, 8.339, 9.314], [0.96, 6.769, 8.07], [9.624, 3.639, 8.343], [4.681, 8.892, 6.82], [5.628, 5.337, 7.077], [1.876, 1.817, 9.076], [3.78, 10.468, 5.01], [8.088, 4.395, 13.823], [5.051, 4.481, 15.42], [1.054, 9.931, 9.486], [5.789, 5.676, 21.979], [7.044, 2.174, 23.56], [0.564, 4.805, 16.212], [5.835, 2.119, 19.868], [8.512, 5.678, 22.166], [5.79, 2.174, 21.978], [5.752, 0.425, 23.935], [3.603, 5.62, 16.171], [5.75, 7.43, 23.935], [4.246, 5.309, 18.15], [1.706, 4.031, 19.919], [1.726, 2.984, 13.027], [0.497, 3.926, 23.927], [9.628, 7.426, 22.453], [1.777, 6.576, 16.7], [2.311, 3.993, 16.949], [9.691, 3.914, 20.283], [3.502, 0.526, 17.669], [0.712, 7.337, 13.188], [7.046, 9.172, 23.56], [10.171, 2.535, 18.0], [3.264, 2.177, 22.175], [5.793, 9.171, 21.977], [9.627, 3.926, 22.452], [0.498, 0.425, 23.928], [9.796, 7.527, 20.31], [8.514, 9.175, 22.167], [4.758, 0.474, 20.324], [10.311, 5.305, 18.062], [4.376, 7.429, 22.465], [4.094, 1.177, 15.903], [8.194, 7.424, 23.983], [2.939, 3.926, 23.987], [4.595, 7.462, 20.454], [5.751, 3.928, 23.936], [3.207, 9.382, 18.986], [8.192, 3.926, 23.979], [1.789, 9.175, 23.56], [1.998, 6.931, 19.929], [0.497, 7.426, 23.928], [7.264, 5.149, 19.224], [1.805, 8.23, 14.44], [5.5, 5.806, 19.696], [0.539, 8.86, 18.377], [0.472, 2.229, 19.784], [0.54, 5.67, 21.971], [0.144, 3.134, 15.223], [1.79, 5.674, 23.559], [7.046, 5.676, 23.56], [2.188, 1.673, 18.881], [4.639, 2.218, 18.263], [7.333, 9.333, 15.622], [9.627, 0.427, 22.454], [3.262, 9.178, 22.175], [2.938, 0.426, 23.99], [3.263, 5.678, 22.173], [0.537, 2.174, 21.973], [8.193, 0.424, 23.982], [4.378, 0.427, 22.466], [10.071, 0.376, 20.237], [1.355, 8.506, 16.373], [1.609, 8.779, 19.994], [5.334, 9.126, 19.54], [4.379, 3.928, 22.463], [1.371, 8.189, 11.536], [3.196, 3.599, 18.681], [7.502, 2.351, 18.95], [0.539, 9.171, 21.973], [8.51, 2.175, 22.166], [1.791, 2.175, 23.559], [2.936, 7.426, 23.988], [0.446, 5.73, 19.875], [4.934, 10.252, 11.764], [9.009, 9.286, 19.284], [10.053, 5.99, 14.661], [5.999, 7.411, 18.483], [6.967, 1.958, 15.438], [5.792, 0.365, 15.484], [6.362, 3.474, 14.42], [8.999, 0.061, 17.407], [4.711, 3.868, 20.287], [7.2, 9.808, 19.688], [8.679, 4.548, 16.36], [3.96, 4.324, 12.694], [6.338, 7.71, 16.556], [8.349, 8.12, 17.605], [10.157, 2.652, 13.038], [0.031, 1.21, 16.201], [5.813, 2.548, 12.735], [4.515, 7.357, 15.949], [1.861, 10.456, 16.593], [8.571, 3.94, 18.371], [5.294, 9.85, 17.448], [5.345, 10.373, 13.669], [7.381, 6.525, 15.306]]}, "structure_after_r2SCAN": {"cell_angstrom": [10.5, 10.5, 29.0], "elements": "O O Si O O O O O O O Si O O O Si Si O O Si Si O O Si Si O O Si O Si Si O Si Si Si Si Si O Si Si O Si O Si O O O O O Si O O O O O O Si O O O O O O O Si O O Si O O O O O O Hf Hf Hf O O O Hf O O O O O Hf O O O Hf Hf Hf O O O Hf O O O O O Hf O O O O O O O Hf O O O O Hf O Hf O O Hf Hf O O O Hf O O O O O Hf O Hf Hf Hf Hf O Hf O O O Hf O Hf Zr Zr O O O Zr Zr O O O O O Zr O Dy Dy O O O Zr O O O", "tags": "10100010110100101111011010000011100011111111101011110000100000100001011122112221211122111112122221211212212122121111121221112222222111121112222111111111111111111111111", "positions_angstrom": [[8.569, 9.196, 9.792], [10.096, 2.97, 5.934], [1.542, 9.68, 11.026], [10.276, 7.886, 8.057], [8.275, 9.634, 7.414], [0.673, 5.413, 7.176], [8.039, 4.29, 10.31], [6.567, 9.819, 5.269], [1.179, 6.22, 9.59], [0.54, 0.068, 11.98], [7.968, 6.648, 6.283], [9.823, 0.578, 14.139], [10.433, 0.871, 7.479], [6.603, 4.826, 8.275], [8.727, 5.282, 15.003], [10.237, 1.318, 5.924], [2.396, 4.986, 14.597], [9.7, 8.504, 13.074], [8.932, 9.081, 16.436], [2.292, 5.54, 10.519], [8.426, 7.992, 5.427], [3.92, 2.093, 10.992], [4.859, 3.22, 11.706], [3.906, 7.888, 7.833], [3.674, 6.313, 10.686], [9.047, 0.356, 5.3], [1.273, 0.52, 8.31], [5.052, 3.951, 6.454], [8.095, 9.594, 5.801], [8.754, 8.41, 8.366], [5.498, 4.066, 10.534], [4.91, 7.332, 10.516], [3.169, 2.594, 9.604], [2.573, 0.771, 5.77], [4.541, 2.48, 6.904], [5.128, 10.182, 5.934], [3.039, 10.164, 11.254], [9.718, 10.092, 12.838], [7.987, 0.167, 10.371], [6.38, 0.129, 10.412], [6.653, 4.958, 9.864], [5.162, 8.26, 11.784], [2.484, 4.292, 13.137], [2.646, 4.085, 9.933], [1.713, 5.442, 12.108], [2.347, 10.496, 7.206], [10.303, 8.79, 15.67], [4.578, 6.407, 7.684], [9.1, 3.114, 9.811], [10.158, 3.075, 10.988], [6.291, 6.491, 10.268], [8.458, 1.577, 9.666], [7.896, 7.128, 7.852], [5.435, 1.147, 6.616], [3.135, 2.264, 6.108], [9.962, 4.317, 6.896], [8.491, 0.198, 11.946], [4.354, 2.448, 8.511], [2.32, 7.533, 7.594], [6.473, 6.124, 5.926], [8.878, 5.3, 6.173], [1.109, 0.936, 5.089], [4.387, 8.334, 9.315], [0.96, 6.769, 8.07], [9.624, 3.639, 8.343], [4.681, 8.892, 6.82], [5.628, 5.337, 7.077], [1.878, 1.802, 9.092], [3.78, 10.468, 5.01], [8.336, 4.186, 13.833], [5.236, 4.32, 15.377], [1.076, 9.907, 9.466], [6.129, 5.44, 21.963], [7.383, 1.938, 23.544], [0.798, 4.622, 16.189], [6.121, 1.899, 19.849], [8.852, 5.442, 22.149], [6.129, 1.938, 21.962], [6.091, 0.189, 23.919], [3.807, 5.432, 16.17], [6.09, 7.194, 23.918], [4.515, 5.077, 18.117], [2.007, 3.791, 19.916], [1.778, 2.912, 12.938], [0.837, 3.69, 23.91], [9.968, 7.19, 22.437], [1.992, 6.403, 16.694], [2.535, 3.806, 16.966], [9.992, 3.682, 20.272], [3.76, 0.311, 17.637], [0.742, 7.258, 13.136], [7.386, 8.936, 23.544], [10.424, 2.302, 17.991], [3.604, 1.941, 22.158], [6.132, 8.935, 21.961], [9.966, 3.69, 22.436], [0.837, 0.189, 23.911], [10.126, 7.311, 20.281], [8.853, 8.939, 22.15], [5.08, 0.237, 20.313], [10.595, 5.067, 18.078], [4.716, 7.193, 22.448], [4.346, 1.031, 15.902], [8.533, 7.188, 23.967], [3.278, 3.69, 23.97], [4.918, 7.225, 20.434], [6.09, 3.692, 23.919], [3.48, 9.184, 18.987], [8.531, 3.69, 23.963], [2.128, 8.939, 23.544], [2.296, 6.746, 19.893], [0.836, 7.19, 23.911], [7.564, 4.946, 19.246], [1.951, 8.022, 14.355], [5.785, 5.576, 19.65], [0.802, 8.65, 18.313], [0.753, 2.002, 19.755], [0.88, 5.434, 21.954], [0.356, 2.95, 15.228], [2.13, 5.438, 23.543], [7.385, 5.44, 23.544], [2.444, 1.452, 18.824], [4.913, 1.981, 18.265], [7.563, 9.171, 15.555], [9.967, 0.191, 22.438], [3.601, 8.942, 22.158], [3.277, 0.191, 23.973], [3.602, 5.442, 22.157], [0.876, 1.938, 21.956], [8.533, 0.189, 23.966], [4.718, 0.191, 22.45], [10.395, 0.113, 20.205], [1.597, 8.315, 16.306], [1.847, 8.585, 19.949], [5.595, 8.885, 19.493], [4.718, 3.692, 22.447], [1.371, 8.139, 11.491], [3.475, 3.373, 18.656], [7.791, 2.145, 18.948], [0.878, 8.935, 21.956], [8.85, 1.939, 22.15], [2.13, 1.94, 23.542], [3.276, 7.19, 23.972], [0.786, 5.503, 19.863], [4.955, 10.216, 11.743], [9.277, 9.047, 19.217], [10.232, 5.854, 14.645], [6.246, 7.178, 18.415], [7.158, 1.83, 15.335], [6.025, 0.215, 15.427], [6.528, 3.342, 14.338], [9.226, -0.133, 17.376], [5.0, 3.646, 20.268], [7.471, 9.55, 19.628], [8.916, 4.41, 16.376], [4.039, 4.237, 12.673], [6.526, 7.559, 16.498], [8.592, 7.925, 17.526], [10.213, 2.555, 13.049], [0.287, 1.01, 16.179], [5.932, 2.478, 12.639], [4.693, 7.184, 15.941], [2.134, 10.244, 16.55], [8.857, 3.739, 18.374], [5.541, 9.621, 17.381], [5.484, 10.316, 13.625], [7.534, 6.318, 15.254]]}, "notes_on_the_results": {"known_limit": "Where our DFT code holds a lanthanide's 4f shell in the core, it uses pslibrary's PAW files with an added f projector. That projector was set by agreement with VASP, so a repeat in VASP isn't wholly independent. "}, "run_times": ["melt and quench of 2 cells with the learned potential PET-MAD, 64 runs (167 atoms): 2,020 to 5,222 s each on 4 vCPUs (AMD EPYC, Intel Xeon).", "r²SCAN relaxation in our DFT code, 128 runs (167 atoms): 122 to 805 s each on 16 vCPUs (AMD EPYC, Intel Xeon).", "HSE06 single point in our DFT code, 4 runs (167 atoms): 458 to 646 s each on 16 vCPUs (AMD EPYC)."]}